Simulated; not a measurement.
{"material": "monolayer ZrSe₂ on IrTe₂", "family": "contacts to monolayer semiconductors", "design": {"channel": "ZrSe2", "contact": "IrTe2", "face": null}, "system": "monolayer ZrSe₂ on IrTe₂", "channel": "ZrSe₂", "contact": "IrTe₂", "contact_structure": "1T", "contact_face": "(0001)", "method": "One unstrained sheet on a slab of the contact, relaxed in r²SCAN+rVV10 by our DFT code, with 0.1 eV of Gaussian smearing, from a structure that the learned potential PET-MAD had chosen and relaxed. The free sheet's HSE06 band edges, with spin–orbit shifts from r²SCAN in VASP, are placed by the electrostatic potential at the sheet's innermost atoms. The values are the cells' weighted mean.", "check_against_measurements": {"summary": "Against published spectra of 18 monolayers on clean conductors (such as those of Bruix et al.), hole barriers were 0.20 eV off (root mean square, and 0.64 at worst), and the change from one channel to another 0.13 eV off, while three monolayer transistors' electron barriers (Xing et al. and Liu et al.) were 0.16 to 0.63 eV under the calculated ones. The change from one contact to another is much less sure: in those spectra it was 0.23 eV off, no better than predicting no change (0.20), and in devices, mostly of thicker flakes that were calculated as one sheet, it was 0.34 eV off against 0.42, a gain that rests on one laboratory's series, with only 5 of 14 large calculated changes measured at half their size or more. One more measured contact gave no result, as its relaxation didn't settle. A later comparison, with one spectrum each of MoSSe, WSSe, PtTe₂, phosphorene, arsenene and PbI₂ (such as that of Sakano et al.), was worse: their hole barriers were 0.38 eV off (0.73 for phosphorene), and a change of channel 0.41 eV, against 0.73 for predicting none. Beyond those, only the dichalcogenides of Mo and W, PtSe₂, InSe and GaSe were compared. The other properties, the metallic compounds and most of the other contacts weren't.", "properties": {"electron barrier": {"bar": "missed, with an error of 0.23 eV in a change of contact in spectra, against 0.20 for predicting no change, though it met the bar in devices and, over all the spectra, for a change of channel", "least_change_taken_as_resolved": "0.45 eV"}, "hole barrier": {"bar": "missed, with an error of 0.23 eV in a change of contact in spectra, against 0.20 for predicting no change, though it met the bar in devices and, over all the spectra, for a change of channel", "least_change_taken_as_resolved": "0.45 eV"}}, "failed": {"a barrier's change between two contacts, against spectra": "an error in a change of 0.23 eV, against a bar of 0.40 and 0.20 for predicting no change, though it beat that against devices"}}, "limits": "This is an ideal, clean and static contact to an undoped sheet, unlike a metal that is evaporated straight onto one. The free sheet's edges are moved rigidly, which leaves out the contact's screening of the gap and the mixing of their states. Barriers read from transistors can be far lower. Only pure Fe, Co and Ni have spin, and no charge density wave is looked for, though a contact's free top layer can relax into one. The sheet can shift one thin slab's work function by up to about 0.3 eV.", "definitions": "The electron barrier is the sheet's conduction edge less the Fermi level, and the hole barrier the Fermi level less its valence edge. The spacing is between the two facing planes of atoms. The work of separation parts the two without letting either relax.", "free_sheet": {"structure": "1T", "lattice_A": [3.792, 3.792], "ionisation_energy_eV": 6.015, "electron_affinity_eV": 4.972}, "values": {"electron_barrier_eV": 0.269, "hole_barrier_eV": 0.774, "work_function_of_slab_underside_eV": 5.122, "vacuum_level_change_on_adding_sheet_eV": 0.07, "rigid_work_of_separation_J_per_m2": 0.307, "spacing_between_outer_planes_A": 3.289}, "cells": [{"contact_thickness": "2 layers", "contact_strains": [0.0012, 0.0012], "area_A2": 161.91, "weight": 1, "values": {"electron_barrier_eV": 0.269, "hole_barrier_eV": 0.774, "work_function_of_slab_underside_eV": 5.122, "vacuum_level_change_on_adding_sheet_eV": 0.07, "rigid_work_of_separation_J_per_m2": 0.307, "spacing_between_outer_planes_A": 3.289}, "largest_force_eV_per_A": 0.035, "structure_from_learned_potential": {"cell_A": [[-3.792, 13.137, 0.0], [-9.481, -9.853, 0.0], [0.0, 0.0, 28.492]], "symbols": ["Zr", "Se", "Se", "Zr", "Se", "Se", "Zr", "Se", "Se", "Zr", "Se", "Se", "Zr", "Se", "Se", "Zr", "Se", "Se", "Zr", "Se", "Se", "Zr", "Se", "Se", "Zr", "Se", "Se", "Zr", "Se", "Se", "Zr", "Se", "Se", "Zr", "Se", "Se", "Zr", "Se", "Se", "Te", "Te", "Te", "Te", "Te", "Te", "Te", "Te", "Te", "Te", "Te", "Te", "Ir", "Ir", "Ir", "Ir", "Ir", "Ir", "Ir", "Ir", "Ir", "Ir", "Ir", "Ir", "Te", "Te", "Te", "Te", "Te", "Te", "Te", "Te", "Te", "Te", "Te", "Te", "Te", "Te", "Te", "Te", "Te", "Te", "Te", "Te", "Te", "Te", "Te", "Te", "Ir", "Ir", "Ir", "Ir", "Ir", "Ir", "Ir", "Ir", "Ir", "Ir", "Ir", "Ir", "Te", "Te", "Te", "Te", "Te", "Te", "Te", "Te", "Te", "Te", "Te", "Te"], "positions_A": [[-11.17, 4.376, 19.91], [-11.167, 6.561, 21.476], [-9.258, 5.477, 18.357], [-13.064, 7.65, 19.918], [-13.054, 9.843, 21.48], [-11.158, 8.748, 18.345], [-14.951, 10.932, 19.928], [-14.958, 13.14, 21.47], [-13.061, 12.033, 18.345], [-9.267, 7.659, 19.93], [-9.263, 9.854, 21.478], [-7.358, 8.743, 18.353], [-11.166, 10.936, 19.917], [-11.172, 13.13, 21.48], [-9.271, 12.038, 18.346], [-13.065, 14.225, 19.916], [-13.077, 16.417, 21.48], [-11.164, 15.331, 18.362], [-7.371, 10.934, 19.913], [-7.365, 13.124, 21.474], [-5.475, 12.028, 18.32], [-9.278, 14.217, 19.933], [-9.268, 16.411, 21.492], [-7.386, 15.314, 18.354], [-11.171, 17.509, 19.945], [-11.16, 19.71, 21.49], [-9.268, 18.598, 18.373], [-3.575, 10.938, 19.9], [-3.58, 13.128, 21.46], [-1.675, 12.046, 18.322], [-5.483, 14.214, 19.91], [-5.469, 16.4, 21.478], [-3.588, 15.321, 18.33], [-7.372, 17.497, 19.935], [-7.363, 19.699, 21.487], [-5.479, 18.593, 18.357], [-9.259, 20.792, 19.931], [-9.255, 22.996, 21.471], [-7.356, 21.876, 18.343], [0.048, 0.042, 15.21], [-1.838, 6.652, 15.132], [-2.764, 2.8, 15.129], [-3.754, -1.045, 15.176], [-4.756, -4.877, 15.135], [-4.744, 9.376, 15.161], [-5.662, 5.526, 15.066], [-6.581, 1.638, 15.11], [-7.544, -2.154, 15.197], [-8.484, -5.965, 15.174], [-9.456, 4.384, 15.138], [-10.397, 0.563, 15.181], [-2.148, 0.575, 13.805], [-4.065, 7.202, 13.793], [-4.993, 3.305, 13.795], [-5.956, -0.575, 13.756], [-6.958, -4.31, 13.74], [-3.164, -3.234, 13.777], [-7.911, 6.06, 13.786], [-8.813, 2.181, 13.787], [-9.708, -1.587, 13.753], [-1.187, 4.46, 13.772], [-7.884, -8.167, 13.796], [-12.6, 1.142, 13.809], [-1.539, -1.606, 12.41], [-3.429, 4.99, 12.422], [-4.371, 1.117, 12.416], [-5.34, -2.718, 12.333], [-6.311, -6.515, 12.39], [-6.297, 7.712, 12.413], [-7.233, 3.863, 12.426], [-8.147, 0.043, 12.355], [-9.134, -3.762, 12.331], [-0.599, 2.247, 12.402], [-11.023, 2.785, 12.413], [-2.469, 8.822, 12.404], [0.0, 0.0, 9.76], [-1.896, 6.568, 9.76], [-2.844, 2.737, 9.76], [-3.792, -1.095, 9.76], [-4.74, -4.926, 9.76], [-4.74, 9.305, 9.76], [-5.688, 5.474, 9.76], [-6.636, 1.642, 9.76], [-7.585, -2.19, 9.76], [-8.533, -6.021, 9.76], [-9.481, 4.379, 9.76], [-10.429, 0.547, 9.76], [-2.212, 0.547, 8.408], [-4.108, 7.116, 8.408], [-5.056, 3.284, 8.408], [-6.004, -0.547, 8.408], [-6.953, -4.379, 8.408], [-3.16, -3.284, 8.408], [-7.901, 6.021, 8.408], [-8.849, 2.19, 8.408], [-9.797, -1.642, 8.408], [-1.264, 4.379, 8.408], [-7.901, -8.211, 8.408], [-12.641, 1.095, 8.408], [-1.58, -1.642, 7.0], [-3.476, 4.926, 7.0], [-4.424, 1.095, 7.0], [-5.372, -2.737, 7.0], [-6.32, -6.568, 7.0], [-6.32, 7.663, 7.0], [-7.269, 3.832, 7.0], [-8.217, 0.0, 7.0], [-9.165, -3.832, 7.0], [-0.632, 2.19, 7.0], [-11.061, 2.737, 7.0], [-2.528, 8.758, 7.0]]}, "structure_after_dft": {"cell_A": [[-3.792, 13.137, 0.0], [-9.481, -9.853, 0.0], [0.0, 0.0, 28.492]], "symbols": ["Zr", "Se", "Se", "Zr", "Se", "Se", "Zr", "Se", "Se", "Zr", "Se", "Se", "Zr", "Se", "Se", "Zr", "Se", "Se", "Zr", "Se", "Se", "Zr", "Se", "Se", "Zr", "Se", "Se", "Zr", "Se", "Se", "Zr", "Se", "Se", "Zr", "Se", "Se", "Zr", "Se", "Se", "Te", "Te", "Te", "Te", "Te", "Te", "Te", "Te", "Te", "Te", "Te", "Te", "Ir", "Ir", "Ir", "Ir", "Ir", "Ir", "Ir", "Ir", "Ir", "Ir", "Ir", "Ir", "Te", "Te", "Te", "Te", "Te", "Te", "Te", "Te", "Te", "Te", "Te", "Te", "Te", "Te", "Te", "Te", "Te", "Te", "Te", "Te", "Te", "Te", "Te", "Te", "Ir", "Ir", "Ir", "Ir", "Ir", "Ir", "Ir", "Ir", "Ir", "Ir", "Ir", "Ir", "Te", "Te", "Te", "Te", "Te", "Te", "Te", "Te", "Te", "Te", "Te", "Te"], "positions_A": [[-11.172, 4.377, 19.94], [-11.171, 6.558, 21.514], [-9.244, 5.476, 18.407], [-13.064, 7.65, 19.949], [-13.048, 9.837, 21.514], [-11.157, 8.742, 18.375], [-14.946, 10.939, 19.968], [-14.962, 13.14, 21.51], [-13.069, 12.038, 18.376], [-9.268, 7.661, 19.969], [-9.266, 9.857, 21.513], [-7.343, 8.738, 18.398], [-11.164, 10.938, 19.941], [-11.185, 13.116, 21.524], [-9.272, 12.049, 18.383], [-13.063, 14.231, 19.952], [-13.095, 16.412, 21.533], [-11.165, 15.348, 18.423], [-7.366, 10.933, 19.942], [-7.362, 13.11, 21.52], [-5.476, 12.027, 18.348], [-9.275, 14.216, 19.993], [-9.274, 16.397, 21.57], [-7.398, 15.322, 18.418], [-11.17, 17.515, 20.023], [-11.17, 19.722, 21.556], [-9.263, 18.594, 18.458], [-3.572, 10.94, 19.922], [-3.58, 13.12, 21.499], [-1.677, 12.048, 18.35], [-5.48, 14.212, 19.943], [-5.453, 16.384, 21.533], [-3.592, 15.312, 18.36], [-7.37, 17.498, 20.021], [-7.349, 19.706, 21.555], [-5.496, 18.578, 18.411], [-9.256, 20.794, 20.0], [-9.251, 23.008, 21.518], [-7.362, 21.862, 18.387], [0.014, 0.004, 15.152], [-1.896, 6.607, 15.09], [-2.808, 2.767, 15.085], [-3.78, -1.086, 15.126], [-4.782, -4.929, 15.092], [-4.783, 9.325, 15.114], [-5.701, 5.477, 15.048], [-6.604, 1.609, 15.075], [-7.573, -2.189, 15.115], [-8.524, -6.001, 15.113], [-9.481, 4.342, 15.098], [-10.423, 0.526, 15.124], [-2.188, 0.551, 13.795], [-4.118, 7.151, 13.77], [-5.035, 3.276, 13.764], [-5.974, -0.584, 13.741], [-6.976, -4.364, 13.724], [-3.201, -3.277, 13.765], [-7.937, 6.014, 13.762], [-8.833, 2.153, 13.771], [-9.772, -1.636, 13.744], [-1.241, 4.424, 13.755], [-7.905, -8.207, 13.79], [-12.643, 1.096, 13.808], [-1.582, -1.643, 12.4], [-3.472, 4.948, 12.38], [-4.401, 1.084, 12.376], [-5.382, -2.75, 12.328], [-6.342, -6.566, 12.365], [-6.341, 7.67, 12.381], [-7.268, 3.821, 12.382], [-8.192, -0.014, 12.357], [-9.164, -3.813, 12.328], [-0.624, 2.205, 12.39], [-11.059, 2.73, 12.404], [-2.519, 8.773, 12.382], [0.0, 0.0, 9.736], [-1.896, 6.568, 9.736], [-2.844, 2.737, 9.736], [-3.792, -1.095, 9.736], [-4.74, -4.926, 9.736], [-4.74, 9.305, 9.736], [-5.688, 5.474, 9.736], [-6.636, 1.642, 9.736], [-7.585, -2.19, 9.736], [-8.533, -6.021, 9.736], [-9.481, 4.379, 9.736], [-10.429, 0.547, 9.736], [-2.212, 0.547, 8.372], [-4.108, 7.116, 8.372], [-5.056, 3.284, 8.372], [-6.004, -0.547, 8.372], [-6.953, -4.379, 8.372], [-3.16, -3.284, 8.372], [-7.901, 6.021, 8.372], [-8.849, 2.19, 8.372], [-9.797, -1.642, 8.372], [-1.264, 4.379, 8.372], [-7.901, -8.211, 8.372], [-12.641, 1.095, 8.372], [-1.58, -1.642, 6.988], [-3.476, 4.926, 6.988], [-4.424, 1.095, 6.988], [-5.372, -2.737, 6.988], [-6.32, -6.568, 6.988], [-6.32, 7.663, 6.988], [-7.269, 3.832, 6.988], [-8.217, 0.0, 6.988], [-9.165, -3.832, 6.988], [-0.632, 2.19, 6.988], [-11.061, 2.737, 6.988], [-2.528, 8.758, 6.988]]}}], "notes_on_the_results": {"notes": ["in the slab's own method the sheet's conduction edge lies at +0.09 eV from the Fermi level, so with 0.1 eV of smearing electrons enter that band and hold the Fermi level there; the electron barrier uses HSE06's edge with its spin–orbit shift, which lies at +0.18 eV from that one"]}, "run_times": ["starting structure from the learned potential PET-MAD (111 atoms): 32 s on 16 vCPUs (AMD EPYC).", "r²SCAN+rVV10 relaxation in our DFT code (111 atoms): 841 s on 60 vCPUs (AMD EPYC).", "r²SCAN+rVV10 single point in our DFT code (111 atoms): 201 s on 60 vCPUs (AMD EPYC).", "r²SCAN+rVV10 single points on the whole and its two parts in our DFT code (111 atoms): 940 s on 60 vCPUs (Intel Xeon)."]}